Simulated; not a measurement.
{"formula": "CdC10N2H8I2", "space_group": "Cmmm", "property": "surface energy and band edges", "of": {"face": "(0 2 1)", "termination": "4 H, with C4I at 0.51 Å beneath it as cut"}, "method": {"name": "r²SCAN+rVV10 on a slab, with HSE06 for the band edges that are marked so", "program": "dft", "known_error": "In our tests on ten faces, ionisation energies were on average 0.4 eV off in HSE06 and 0.8 in r²SCAN, and up to 1.1 and 1.7 too low (MgO), and seven faces' affinities 0.3 and 0.4 eV off on average, and up to 0.9 and 1.2; the surface energy is untested."}, "notes": ["Layers, chains or molecules can stay where the learned potential left them, with forces under the limit, so the outer atoms' moves are unsure.", "The cut breaks 2.2 Cd–I (2.99 Å) bonds per nm², for the two new faces together.", "The slab is bare and stoichiometric. A learned potential (PET-OMat) chose its cut and starting positions, from which r²SCAN+rVV10 relaxed it, with its middle held. A reconstruction may have been missed.", "The remaining notes are on the crystal's structure and ground state.", "The gap in r²SCAN+rVV10 is typically 20 to 30% too narrow, by our tests.", "With spin–orbit coupling a gap in r²SCAN+rVV10 is usually too narrow, so it needn't be nearer the real one than the gap without."], "structure": {"cell": {"a": 11.78, "b": 13.044, "c": 4.134}, "sites": [["N", "4g", 0.1993, 0, 0], ["H", "8p", 0.0841, 0.3344, 0], ["H", "8p", 0.2077, 0.1576, 0], ["Cd", "2a", 0, 0, 0], ["C", "4g", 0.4373, 0, 0], ["C", "8p", 0.1249, 0.4087, 0], ["C", "8p", 0.2422, 0.4122, 0], ["I", "4j", 0, 0.1659, 0.5]], "relaxed_in": "r²SCAN+rVV10", "starting_structure": "a measured one from the Crystallography Open Database", "slab": {"atoms": 138, "thickness_A": 20.9, "surface_cell": {"a": 9.71, "b": 9.71, "gamma": 105.3}}}, "values": {"surface_energy_J_per_m2": 0.16, "ionisation_energy_eV": 5.96, "electron_affinity_eV": 4.08, "ionisation_energy_hse06_eV": 6.28, "electron_affinity_hse06_eV": 3.74, "gap_at_face_eV": 1.88, "tensile_surface_stress_averaged_over_directions_N_per_m": 0.1, "outer_atoms_move_out_from_slab_middle_A": {"H": -0.32}}, "ground_state": {"method": "r²SCAN+rVV10", "program": "dft", "energy_above_hull_meV_per_atom": 194, "magnetic_order": "none"}, "notes_on_the_results": {"notes": ["The values leave out spin–orbit coupling, which takes the crystal's gap from 1.88 to 1.78 eV, and can move both band edges."]}, "run_times": {"this_property": ["The learned potential PET-OMat, first guess at the structure, which DFT may not use (23 atoms): 7 s on 4 vCPUs (AMD EPYC).", "The learned potential PET-OMat, screening and relaxations of candidate slabs, 4 runs: from 16 s (at most 128 atoms) to 9.2 min (at most 128 atoms, 12 faces) on 16 vCPUs (Intel Xeon), summing to 20 min.", "r²SCAN+rVV10 relaxation in a fixed cell, 6 runs (cell with vacuum): from 27 s (46 atoms, 8 k-points, 6 steps) to 3.1 min (207 atoms, 4 k-points, 17 steps) on 16 vCPUs, summing to 8.1 min.", "r²SCAN+rVV10 single point, 9 runs: from 9 s (46 atoms, 10 k-points, cell with vacuum) to 2.6 min (207 atoms, 4 k-points, cell with vacuum) on 16 vCPUs, summing to 6.3 min.", "r²SCAN+rVV10 single point, 3 runs: from 19 s (23 atoms, 63 k-points) to 49 s (46 atoms, 6 k-points, cell with vacuum) on 4 vCPUs (Intel Xeon), summing to 88 s.", "r²SCAN+rVV10 single point with band energies, 3 runs (cell with vacuum): from 31 s (69 atoms, 10 k-points, bands at 21 k-points) to 2.8 min (207 atoms, 4 k-points, bands at 10 k-points) on 16 vCPUs (Intel Xeon), summing to 5.2 min.", "r²SCAN+rVV10 single point with band energies, 2 runs (23 atoms, bands at 1 k-point): 16 s (45 k-points) and 18 s (32 k-points) on 4 vCPUs (Intel Xeon).", "HSE06 single point with band energies (23 atoms, 32 k-points, bands at 2 k-points): 23 s on 16 vCPUs (AMD EPYC).", "HSE06 single point, 3 runs (cell with vacuum): from 47 s (46 atoms, 6 k-points) to 2.5 min (138 atoms, 2 k-points) on 16 vCPUs, summing to 5.5 min.", "Together these used 12 vCPU-hours.", "These runs were for 3 cuts of its faces together."]}}